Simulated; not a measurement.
{"material": "amorphous SiO₂/largely crystalline HfO₂ with an oxide layer of 50% Ac and 50% Ce, at 3.6×10¹⁴ cations/cm²", "family": "thinner and thicker dipole layers between amorphous silica and largely crystalline hafnia", "design": {"dopant": "Ce", "codopant": "Ac", "share": 50, "cations": 4}, "added_cations_1e14_per_cm2": {"Ac": 1.81, "Ce": 1.81}, "method": "Learned potentials made this structure. NEP89 quenched the two films, and PET-MAD relaxed them, and then, with every mass set to 25 u, melted the middle of the stack at 5000 K, held it at 3200 K for 4.5 ps, cooled it to 1400 K in 9 ps and then to 100 K, and relaxed it. r²SCAN at 500 eV (PAW, Γ point, dipole correction) then relaxed it for up to 12 steps, towards 0.12 eV/Å. Atoms tagged 0 stayed where the potentials put them, and those tagged 2 moved as one body. The undoped stacks' and crystalline oxides' values were calculated beforehand in the DFT code, with the same PAW files. A threshold shift is the vacuum step of a blank, which is the same stack with a layer of HfO₂, less this stack's. The blank's layer has as many cations as this one. What HSE06 adds to the blank is taken from a blank with eight. No cell was tested for whether bonds still join the silica to the hafnia.", "check_against_measurements": "At this dose the method failed its check. With La, Al and Y, mean shifts from the blank were 0.165 V off, where predicting no shift gives 0.166, though the three came out in the measured order. From the stack with no layer, which wasn't the check's zero, they were 0.05 V off. The measured values were interpolated or scaled from other doses, and the other elements and quantities are unchecked at this one. No measured shift was compared for Ac. No measured shift was compared for Ce.", "limits": "There is no silicon channel, gate metal or fixed charge, and the layer was put at the interface by hand. The potentials have no explicit long-range electrostatics. PET-MAD's energies favour large dipoles more than r²SCAN's do, so it probably exaggerates differences between layers. The slab's free faces can set its gap. The melt's height is fixed by an assumed volume for each oxide, which the added thickness mostly repeats.", "note": "This is one small glass. Its step scatters from glass to glass by 0.6 to 1.2 V, depending on the layer, so only the mean of many is a prediction. A state's shares are as the DFT code divides it among the atoms, and another division would give other shares.", "zero_of_the_shifts": "The blank only adds HfO₂ to HfO₂, which should shift nothing, yet its vacuum step lies 0.21 ± 0.05 V from that of the stack with no layer, for an unknown cause. So the zero of these shifts is unsure by about that much, and those from the blank were mostly more negative than the measured ones.", "threshold_shift_of_all_cells_V": {"mean": -0.385, "standard_error": 0.079, "cells": 124, "mean_from_the_stack_with_no_layer": -0.179}, "r2SCAN": {"vacuum_step_hafnia_less_silica_eV": -1.451, "slab_gap_eV": 0.848, "highest_filled_state_shares": {"O": 0.95, "Si": 0.04, "Hf": 0.0, "Ac": 0.01, "Ce": 0.0}, "lowest_empty_state_shares": {"O": 0.05, "Si": 0.0, "Hf": 0.0, "Ac": 0.0, "Ce": 0.95}, "threshold_shift_V": -0.145, "largest_force_left_eV_per_angstrom": 0.049, "dopants": {"Ac": {"effective_coordination_number": 5.2, "oxygen_bond_angstrom": 2.528, "share_of_its_oxygens_on_Si": 0.77, "share_of_its_oxygens_on_Hf": 0.54}, "Ce": {"effective_coordination_number": 4.54, "oxygen_bond_angstrom": 2.205, "share_of_its_oxygens_on_Si": 0.22, "share_of_its_oxygens_on_Hf": 0.89}}, "Si_O_Si_bridges": 39, "oxygens_on_one_Si": 18, "O_O_bonds": 0}, "structure_from_the_learned_potentials": {"cell_angstrom": [10.5, 10.5, 28.0], "elements": "O O Si O O O O O O Si Si O Si Si Si O O O Si O O O Si O O O Si Si O O Si O O O Si O Si O O Si O O O O O Si O Si O Si Si O O Si Si Si O O O O O Si O O O O Si Si O O O O Hf O O Hf Hf O O Hf O O O Hf O O O O O O O O O Hf O O O Hf Hf O O Hf O Hf O O Hf O Hf O Hf O O O Hf O Hf Hf O O O O O Hf Hf O Hf Hf Hf Hf O O O O O O Hf O O O O Hf O O O O O Ac Ce O Ac O Ce O O", "tags": "01111011100000101111101111100001011011100010001001100011011011101101010121122121111122211211222211222111122221212111122222112112111111221122222211111111111", "positions_angstrom": [[4.499, 5.243, 7.993], [3.83, 3.798, 10.23], [6.725, 4.836, 11.082], [6.227, 1.666, 12.343], [4.97, 9.397, 11.643], [5.368, 9.921, 7.823], [2.181, 1.693, 17.762], [0.12, 0.461, 12.156], [9.815, 3.481, 9.333], [0.792, 3.009, 8.644], [7.914, 2.068, 6.369], [8.447, 5.785, 8.503], [2.76, 0.124, 5.629], [0.438, 2.083, 5.859], [9.354, 5.016, 9.704], [2.792, 8.955, 5.216], [1.868, 6.574, 12.13], [0.232, 5.654, 10.274], [1.484, 6.72, 10.547], [8.292, 5.371, 10.953], [0.67, 8.084, 10.524], [0.823, 3.657, 5.474], [5.277, 4.578, 13.747], [6.149, 0.949, 9.817], [0.34, 9.355, 14.105], [8.45, 1.403, 11.101], [2.888, 2.631, 10.868], [3.788, 9.513, 8.017], [1.086, 4.467, 7.925], [6.609, 2.054, 5.364], [2.963, 7.455, 6.046], [5.561, 5.702, 10.344], [4.731, 3.863, 5.739], [6.792, 3.376, 10.388], [4.16, 5.263, 9.584], [4.02, 1.155, 5.21], [2.544, 5.934, 13.442], [3.908, 5.121, 13.115], [6.471, 4.708, 12.67], [8.201, 5.135, 7.046], [9.337, 1.757, 5.616], [6.716, 5.608, 6.477], [2.193, 3.033, 12.249], [8.079, 3.522, 7.073], [2.84, 0.066, 7.248], [6.01, 0.874, 8.239], [10.097, 1.942, 15.494], [5.057, 2.26, 5.897], [9.622, 5.495, 6.275], [9.293, 1.371, 12.476], [6.909, 1.847, 10.914], [3.342, 8.028, 7.524], [1.396, 0.926, 5.169], [5.08, 5.308, 6.464], [3.619, 10.094, 11.116], [9.449, 6.11, 16.038], [7.493, 1.018, 7.56], [9.806, 2.826, 12.922], [4.291, 7.362, 17.446], [1.676, 6.366, 6.063], [2.867, 6.249, 9.796], [6.107, 8.849, 12.671], [1.752, 2.405, 9.735], [4.261, 6.503, 5.666], [3.406, 9.577, 9.6], [7.605, 8.902, 12.082], [0.707, 5.04, 6.413], [1.267, 10.309, 13.114], [0.707, 1.94, 7.441], [3.661, 1.223, 11.075], [5.08, 1.998, 7.51], [5.898, 9.811, 14.058], [9.13, 4.737, 21.292], [1.956, 10.072, 19.246], [7.879, 9.538, 16.225], [3.878, 2.15, 22.398], [7.378, 2.151, 22.4], [8.893, 0.91, 17.691], [5.627, 6.1, 22.773], [1.063, 3.069, 13.855], [0.583, 10.137, 16.79], [7.08, 7.789, 18.235], [9.603, 6.727, 14.576], [2.858, 1.079, 15.974], [0.374, 8.874, 21.016], [9.131, 3.295, 22.822], [3.878, 8.873, 21.013], [3.976, 3.974, 17.459], [2.934, 7.156, 14.448], [3.882, 6.151, 20.814], [9.427, 9.274, 19.148], [7.315, 2.259, 15.695], [7.372, 8.872, 21.015], [9.123, 9.986, 21.299], [7.376, 6.153, 20.814], [9.124, 0.851, 22.772], [1.912, 0.941, 14.104], [0.024, 7.374, 19.111], [5.626, 9.989, 21.302], [7.382, 3.623, 21.006], [2.127, 3.292, 22.816], [6.363, 1.242, 14.23], [5.784, 10.058, 19.028], [5.56, 3.403, 16.39], [2.066, 4.669, 19.188], [0.378, 6.154, 20.813], [5.631, 4.739, 21.291], [5.627, 0.854, 22.779], [0.375, 7.396, 22.402], [9.249, 5.662, 19.139], [3.876, 7.397, 22.402], [5.598, 5.175, 15.252], [9.122, 8.541, 22.827], [4.81, 1.423, 16.065], [0.449, 0.789, 18.492], [5.885, 7.386, 13.309], [7.367, 5.836, 18.535], [0.376, 2.15, 22.396], [2.126, 6.097, 22.769], [3.88, 3.621, 21.004], [2.126, 0.851, 22.769], [0.374, 0.902, 20.813], [5.548, 5.261, 19.181], [7.633, 9.684, 18.236], [7.373, 7.397, 22.403], [10.255, 7.153, 17.089], [8.892, 2.884, 16.892], [2.126, 9.984, 21.297], [9.556, 0.018, 15.538], [3.665, 5.738, 18.526], [2.426, 9.682, 12.184], [10.05, 4.582, 16.345], [2.194, 3.0, 15.578], [3.216, 9.596, 16.398], [3.884, 0.902, 20.815], [2.126, 8.54, 22.825], [1.621, 3.782, 17.38], [5.171, 3.032, 14.273], [7.374, 0.903, 20.816], [0.378, 3.622, 21.002], [5.623, 8.544, 22.831], [2.13, 4.736, 21.291], [9.127, 6.099, 22.771], [5.629, 3.297, 22.817], [7.896, 6.128, 16.494], [10.483, 2.804, 18.238], [1.957, 7.489, 18.707], [9.552, 7.673, 12.331], [3.808, 9.307, 18.5], [1.363, 5.004, 14.023], [6.043, 7.64, 15.592], [7.198, 3.878, 17.617], [1.887, 7.67, 16.198], [8.45, 0.668, 13.734], [2.2, 5.691, 16.806]]}, "structure_after_r2SCAN": {"cell_angstrom": [10.5, 10.5, 28.0], "elements": "O O Si O O O O O O Si Si O Si Si Si O O O Si O O O Si O O O Si Si O O Si O O O Si O Si O O Si O O O O O Si O Si O Si Si O O Si Si Si O O O O O Si O O O O Si Si O O O O Hf O O Hf Hf O O Hf O O O Hf O O O O O O O O O Hf O O O Hf Hf O O Hf O Hf O O Hf O Hf O Hf O O O Hf O Hf Hf O O O O O Hf Hf O Hf Hf Hf Hf O O O O O O Hf O O O O Hf O O O O O Ac Ce O Ac O Ce O O", "tags": "01111011100000101111101111100001011011100010001001100011011011101101010121122121111122211211222211222111122221212111122222112112111111221122222211111111111", "positions_angstrom": [[4.499, 5.243, 7.993], [3.892, 3.847, 10.232], [6.772, 4.916, 11.055], [6.3, 1.783, 12.33], [5.023, 9.502, 11.641], [5.368, 9.921, 7.823], [2.413, 1.907, 17.722], [0.22, 0.615, 12.133], [9.84, 3.511, 9.361], [0.792, 3.009, 8.644], [7.914, 2.068, 6.369], [8.447, 5.785, 8.503], [2.76, 0.124, 5.629], [0.438, 2.083, 5.859], [9.387, 5.058, 9.697], [2.792, 8.955, 5.216], [1.892, 6.628, 12.057], [0.25, 5.755, 10.221], [1.539, 6.787, 10.468], [8.339, 5.445, 10.946], [0.785, 8.177, 10.404], [0.823, 3.657, 5.474], [5.366, 4.745, 13.754], [6.18, 1.007, 9.814], [0.446, 9.546, 14.115], [8.512, 1.503, 11.058], [2.927, 2.697, 10.849], [3.788, 9.513, 8.017], [1.086, 4.467, 7.925], [6.609, 2.054, 5.364], [2.963, 7.455, 6.046], [5.604, 5.777, 10.317], [4.731, 3.863, 5.739], [6.838, 3.457, 10.358], [4.206, 5.303, 9.579], [4.02, 1.155, 5.21], [2.588, 6.067, 13.385], [3.98, 5.274, 13.144], [6.53, 4.826, 12.644], [8.201, 5.135, 7.046], [9.337, 1.757, 5.616], [6.716, 5.608, 6.477], [2.254, 3.147, 12.225], [8.079, 3.522, 7.073], [2.84, 0.066, 7.248], [6.01, 0.874, 8.239], [10.253, 2.168, 15.391], [5.057, 2.26, 5.897], [9.622, 5.495, 6.275], [9.386, 1.535, 12.411], [6.959, 1.926, 10.884], [3.342, 8.028, 7.524], [1.396, 0.926, 5.169], [5.08, 5.308, 6.464], [3.664, 10.163, 11.101], [9.657, 6.324, 15.989], [7.493, 1.018, 7.56], [9.894, 3.0, 12.824], [4.545, 7.62, 17.463], [1.676, 6.366, 6.063], [2.916, 6.283, 9.757], [6.205, 9.003, 12.635], [1.788, 2.449, 9.725], [4.261, 6.503, 5.666], [3.434, 9.608, 9.603], [7.686, 9.1, 12.023], [0.707, 5.04, 6.413], [1.364, 10.463, 13.094], [0.707, 1.94, 7.441], [3.694, 1.289, 11.058], [5.08, 1.998, 7.51], [6.028, 9.975, 14.029], [9.371, 5.015, 21.245], [2.189, 10.307, 19.197], [8.061, 9.77, 16.198], [4.12, 2.428, 22.35], [7.62, 2.429, 22.352], [9.096, 1.153, 17.648], [5.868, 6.377, 22.725], [1.129, 3.213, 13.832], [0.791, 10.414, 16.72], [7.364, 8.03, 18.219], [9.818, 6.949, 14.536], [3.02, 1.283, 15.917], [0.616, 9.151, 20.969], [9.372, 3.572, 22.774], [4.119, 9.15, 20.966], [4.169, 4.182, 17.433], [2.935, 7.362, 14.324], [4.123, 6.429, 20.766], [9.683, 9.541, 19.089], [7.49, 2.455, 15.667], [7.614, 9.149, 20.967], [9.364, 10.263, 21.252], [7.617, 6.43, 20.766], [9.365, 1.129, 22.724], [2.046, 1.091, 14.065], [0.247, 7.624, 19.063], [5.867, 10.267, 21.255], [7.624, 3.9, 20.958], [2.368, 3.57, 22.768], [6.503, 1.404, 14.217], [5.997, 10.289, 18.98], [5.764, 3.58, 16.374], [2.284, 4.935, 19.142], [0.62, 6.431, 20.765], [5.872, 5.017, 21.243], [5.868, 1.132, 22.731], [0.616, 7.674, 22.355], [9.485, 5.895, 19.104], [4.118, 7.675, 22.355], [5.754, 5.351, 15.238], [9.363, 8.818, 22.779], [4.978, 1.597, 16.074], [0.664, 1.02, 18.432], [6.016, 7.54, 13.28], [7.606, 6.069, 18.494], [0.618, 2.427, 22.348], [2.367, 6.375, 22.721], [4.122, 3.899, 20.956], [2.368, 1.128, 22.722], [0.615, 1.18, 20.765], [5.78, 5.505, 19.129], [7.868, 9.93, 18.206], [7.614, 7.674, 22.356], [10.459, 7.379, 17.048], [9.083, 3.109, 16.84], [2.367, 10.262, 21.25], [9.72, 0.235, 15.467], [3.898, 5.959, 18.467], [2.481, 9.761, 12.179], [10.253, 4.806, 16.314], [2.355, 3.179, 15.527], [3.384, 9.785, 16.381], [4.125, 1.18, 20.767], [2.367, 8.818, 22.777], [1.86, 4.004, 17.326], [5.294, 3.195, 14.281], [7.615, 1.18, 20.768], [0.62, 3.9, 20.954], [5.865, 8.821, 22.784], [2.371, 5.014, 21.243], [9.368, 6.377, 22.723], [5.87, 3.574, 22.77], [8.108, 6.338, 16.458], [10.714, 3.021, 18.155], [2.165, 7.756, 18.625], [9.623, 7.802, 12.192], [4.024, 9.537, 18.449], [1.444, 5.136, 14.024], [6.28, 7.853, 15.56], [7.416, 4.097, 17.584], [2.035, 7.901, 16.103], [8.572, 0.859, 13.705], [2.443, 5.931, 16.745]]}, "run_times": ["melt and quench of 2 cells with the learned potential PET-MAD, 64 runs (155 atoms): 1,849 to 4,348 s each on 4 vCPUs (AMD EPYC, Intel Xeon).", "r²SCAN relaxation, 128 runs (155 atoms): 403 to 8,822 s each on 16 vCPUs (AMD EPYC, Intel Xeon).", "HSE06 single point, 4 runs (155 atoms): 722 to 1,228 s each on 16 vCPUs (AMD EPYC, Intel Xeon)."]}